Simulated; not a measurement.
{"formula": "Zn4Se3S", "space_group": "P-43m", "property": "relaxed structure and formation energy", "method": {"name": "r²SCAN", "program": "dft", "known_error": "On compounds other than oxides and halides in our tests, it missed measured formation enthalpies by 0.06 eV per atom and volumes by 1.6% on average. Its competing phases and elements may have used one too. Put on one zero, their energies agreed within 0.13 meV per atom in nine of ten, but about one magnetic run in fifty ended in another state."}, "notes": ["A learned potential took the relaxation's first steps, and DFT finished it. No distortion of lower symmetry was looked for, except any that an order of spins or orbitals brings, so the crystal may be unstable against one.", "The hull is built from a list of measured and predicted phases of these elements, in the same method. Most of those were relaxed by a learned potential and then loosely by DFT, which in a few left the potential's cell as it was.", "The formation energy is relative to hcp Zn, trigonal Se and orthorhombic S₈.", "The gap in r²SCAN is typically 20 to 30% too narrow, by our tests."], "structure": {"cell": {"a": 5.597}, "sites": [["Zn", "4e", 0.2436, 0.2436, 0.2436], ["Se", "3c", 0, 0.5, 0.5], ["S", "1a", 0, 0, 0]], "relaxed_in": "r²SCAN", "before_relaxation": {"source": "an ordered model of a disordered alloy, made by putting other elements into a structure from the Materials Project or the Crystallography Open Database and relaxing it with the learned potential PET-OMat", "space_group": "P-43m", "cell": {"a": 5.669}, "sites": [["Zn", "4e", 0.2435, 0.2435, 0.2435], ["Se", "3c", 0, 0.5, 0.5], ["S", "1a", 0, 0, 0]]}}, "values": {"formation_energy_eV_per_atom": -0.876, "energy_above_hull_meV_per_atom": 7, "cohesive_energy_eV_per_atom": 2.93, "band_gap_eV": 2.01, "gap_is_direct": true, "least_direct_gap_eV": 2.01, "density_g_per_cm3": 5.02, "volume_Å3_per_atom": 21.92, "magnetic_order": "none", "dimensions_of_bonding": 3, "is_polar": false, "nearest_neighbours_Å": {"Zn–S": 2.36, "Zn–Se": 2.45}, "neighbours": {"Zn": "1 S at 2.36 Å and 3 Se at 2.45 Å [ZnSSe₃ tetrahedron]", "Se": "4 Zn at 2.45 Å", "S": "4 Zn at 2.36 Å"}, "shortest_distances_of_other_pairs_Å": {"Zn–Zn": 3.86}, "lowest_mixture_of_other_formulas": [{"formula": "ZnSe", "space_group": "F-43m", "share_of_atoms": 0.75, "formation_energy_eV_per_atom": -0.851, "structure_is_from": "the Materials Project"}, {"formula": "ZnS", "space_group": "F-43m", "share_of_atoms": 0.25, "formation_energy_eV_per_atom": -0.982, "structure_is_from": "the Materials Project"}], "energy_above_that_mixture_meV_per_atom": 7}, "notes_on_the_results": {"notes": ["Through its 3 Se and 1 S, Zn shares corners with 12 Zn (Zn–S/Se–Zn 108 to 112°).", "Another structure of this formula, one from Alexandria in space group R3m, lies 2 meV per atom above the crystal, which counts as a tie, and has nearly the same volume.", "No moments survive from a start with parallel spins.", "The band gap is direct, at Γ."]}, "run_times": {"relaxation_and_ground_state": ["The learned potential PET-MAD, first guess at the structure, which DFT may not use (8 atoms): 11 s on 4 vCPUs (AMD EPYC).", "r²SCAN single point, 2 runs (8 atoms): 8 s (256 k-points) and 10 s (54 k-points, spin-polarised) on 4 vCPUs (AMD EPYC).", "r²SCAN relaxation (8 atoms, 54 k-points, 3 steps): 8 s on 4 vCPUs (AMD EPYC).", "r²SCAN single point with band energies, 2 runs (8 atoms, 54 k-points): 3 s (bands at 2 k-points) and 9 s (bands at 36 k-points) on 4 vCPUs (AMD EPYC).", "Together these used 3.3 vCPU-minutes."]}}